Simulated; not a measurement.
{"fragment": "Al(CH3)2Cl", "formula": "AlC2H6Cl", "covered_by": "iPr-dad*, 2 in the cell, or 1.2 a nm²", "abbreviations": {"iPr-dad": "1,4-diisopropyl-1,4-diazabutadiene, C8H16N2"}, "face": "NiAl(110)", "about": "Part of a network of reactions for the thermal atomic layer deposition of NiAl on itself. The slab was cut from the crystal at rev-vdW-DF2's lattice (a = 2.881 Å), and is 6.2 Å thick, with its lowest 50% of atoms held and Al and Ni outermost. In rev-vdW-DF2 it had the lowest surface energy of 8 endings of 5 low-index faces that aren't polar, each in its smallest cell, at chemical potentials midway between those of the film's equilibria with its two neighbouring solids. In rev-vdW-DF2's tests of this slab with Cl, CO and an adatom, a finer k-mesh than the energies' moved an energy of adsorption by up to 0.02 eV (1.2%), a wider cell (where the site was the same) by 0.01 eV (1.1%), and more held layers by 0.04 eV (2.9%), where the percentages are of those energies' mean size.", "method": "Plane-wave PAW DFT in our DFT code. rev-vdW-DF2 made the structures and vibrations, from starts that learned potentials proposed, and r²SCAN+rVV10, optB88-vdW and RPBE are single points on those structures. optB88-vdW is close kin to rev-vdW-DF2, so their agreement shows little. RPBE has no dispersion, so it binds large fragments too weakly, to the slab and to each other. A star marks what is adsorbed. Energies are electronic, with no zero-point energy unless they say so. PET-MAD ran with D3 dispersion. The slab is Al56Ni56, with its lowest 56 atoms held, in a cell of 1.64 nm² by 27.5 Å, with a dipole correction. Its k-mesh is 2×2 shifted for structures and 3×3 for energies, which are extrapolated from a Gaussian smearing of 0.2 eV. Each energy had a search for lower electronic states. rev-vdW-DF2's also tested for a magnet, and the other methods have spin only where it found one. In a bond or a structure the slab's atoms are marked (s) and the layer's (l), and z is from the slab's highest atom under the layer alone. Atoms count as bonded within 1.22 times the sum of their covalent radii plus 0.1 Å, and hollows of different stacking aren't told apart. Wavenumbers are with the slab held still, so by the reduced mass the stretch of a bond to one of its atoms is too low, by up to about half where that atom is much the lighter. The layer is held still too, so the stretch of a heavy atom's bond to one of its light atoms can be several times too low. The layer's copies are spectators, and whatever the equation names is added to them. Every structure has that same count, which stay whole on the slab but are arranged anew, and its energy is taken against the layer alone, as its own search arranged it, which needn't be the lowest way. What is added can squeeze the spectators into the rest of a small cell, which can cost more than on a wide face at this coverage. Only a metal atom that is added, bare or in a complex, may bond to spectators, and not if one of its ligands is their like. Any other bond to one counts as another species, and so as another step. Whether such a layer would form, or last at a process's temperature, isn't tested here.", "the_layer_alone_in_rev-vdW-DF2": {"copies_by_their_bonds": {"C to 1 Ni; N to 1 Al; N to 1 Al and 1 Ni": 2}}, "known_errors": ["Against 9 binding energies of H, O and small molecules on Ru, Rh and Ir, derived from measurements, the mean absolute error was 0.33 eV (29% of the mean size) in rev-vdW-DF2, 0.49 (43%) in r²SCAN+rVV10, 0.33 (29%) in optB88-vdW and 0.29 (25%) in RPBE. In rev-vdW-DF2, all of them were too strong. RPBE's error is mostly that of NH₃ and two alkanes, which it binds too weakly or not at all. In rev-vdW-DF2, 7 differences between them of over 0.2 eV (0.61 on average) were 25% off, and 100% had the right sign. So rev-vdW-DF2 missed our pass mark (0.2 eV and 25%, with differences under 50% off and 85% right in sign). Trends between faces are barely tested. No measured case had a halogen, a precursor or a large ligand, or was on Mo or a compound.", "In all 26 whole reactions that were checked against tabulated enthalpies (of metal halides, carbonyls and RuO₄), all four methods put the way from the gaseous precursor to the film too far uphill, by a mean 1.6 to 1.9 eV a molecule (47% to 57% of the mean size). Their spread doesn't show this error, and how it's shared among the steps is unknown.", "That check is of clean faces. Among spectators only two values were checked, water's binding among O on Ru and CO's barrier to burning among O on Rh (with 0.44 of a layer, against the measured 0.5), and the mean absolute error was 0.18 eV (20% of the mean size) in rev-vdW-DF2, 0.33 (37%) in r²SCAN+rVV10, 0.18 (21%) in optB88-vdW and 0.27 (30%) in RPBE. These are too few for a pass.", "A lower arrangement may exist. A fragment that is no step's reactant has seldom had such a start.", "Of 161 random states and tops on covered faces, a search twice as long from another seed found one lower by over 0.1 eV for 29 (18%), by 1.12 eV at most, and only a higher one for 25. It found one for 1 of the 2 that had none.", "In 14 random cases with no spin in the narrower cells, VASP's r²SCAN+rVV10 gave the saddles' heights over their two ends within 0.008 eV of this program's on average (1.0% of their mean size), and 0.04 eV at worst."], "search": "The learned potential PET-MAD relaxed 56 starts, and then 32 changes to the lowest. The starts brought the free molecule down onto the layer or into a hole in it, or took its poses from the clean face, so a lower form may lie behind a barrier. Another learned potential relaxed the lowest again. DFT relaxed 5 of the proposed structures.", "reaction": "Al(CH3)2Cl(g) → Al(CH3)2Cl*", "its_energy_eV": {"covered": {"rev-vdW-DF2": -1.38, "r²SCAN+rVV10": -1.52, "optB88-vdW": -1.51, "RPBE": 0.14, "range": "1.66 eV, 146% of their mean size (0.14 eV without RPBE)", "signs": "differ, but only by RPBE's"}, "clean": {"rev-vdW-DF2": -1.16, "r²SCAN+rVV10": -1.28, "optB88-vdW": -1.21, "RPBE": -0.26}}, "rise_from_the_clean_face_eV": {"rev-vdW-DF2": -0.22, "r²SCAN+rVV10": -0.24, "optB88-vdW": -0.3, "RPBE": 0.39, "range": "0.69 eV, 240% of their mean size (0.08 eV without RPBE)", "signs": "differ, but only by RPBE's"}, "entrance": "PET-MAD pressed the molecule through the layer onto the slab and lifted it off in several ways, and DFT relaxed only the highest point of the lowest one or two, with the height of its centre held and springs that keep its bonds from stretching far, which can raise it. A point whose layer then moved by over 0.8 Å is passed over, so the easiest way in may be lower. It lay 4.7 Å from the slab, and at -0.28 eV against the free molecule in rev-vdW-DF2. So no clear barrier over the gas was seen, but the potential may hide one further in. The layer moved by up to 0.7 Å in that relaxation, so a point further in may lie higher.", "in_rev-vdW-DF2": {"bonded": "Al to 1 Al and 1 Ni; Cl to 1 Al", "bonded_on_the_clean_face": "Al to 1 Al and 1 Ni; Cl to 1 Al", "bonds_to_the_slab_Å": {"Al1–Ni(s)": [2.5], "Al1–Al(s)": [3.0], "Cl10–Al(s)": [2.51]}, "own_bonds_Å": {"Al1–C2": 2.0, "Al1–C6": 1.99, "Al1–Cl10": 2.39}, "bader_charge_e": -0.22, "bader_charges_e": {"Al1": 2.12, "C2": -0.69, "C6": -0.69, "Cl10": -0.85}, "work_function_eV": {"the_layer_alone": 3.62, "with_it": 3.87}, "wavenumbers_cm-1": "56 67 82 107 123 130 136 155 175 201 220 254 544 562 598 631 649 707 1151 1159 1383 1390 1395 1407 2890 2905 2963 2971 2987 3014", "to_the_nearest_spectators_Å": ["H3–H(l) 2.51", "Cl10–H(l) 2.73"], "structure_Å": "Al1 0.00 0.00 2.07; C2 0.34 1.79 2.90; H3 1.42 2.00 2.86; H4 0.04 1.69 3.96; H5 -0.19 2.68 2.50; C6 0.92 -1.37 3.17; H7 1.03 -2.38 2.73; H8 0.40 -1.47 4.14; H9 1.94 -1.01 3.39; Cl10 -2.35 -0.22 2.46; Al(s) -0.30 1.94 -0.20; Ni(s) -0.24 -0.50 -0.36; Al(s) -2.63 0.29 0.02; H(l) 2.29 4.16 1.93; H(l) -4.31 1.66 2.19"}, "notes": ["Some of the clean face's values are from a cell of another width."], "run_times": ["a search for a fragment's layers with the learned potential PET-MAD (268 atoms): 5,467 s on 16 vCPUs (AMD EPYC).", "anneals by molecular dynamics, and relaxations with a learned potential, and not DFT (164 atoms): 91 s on one shared H100.", "relaxations with a learned potential, and not DFT, 2 runs (164 to 174 atoms): 1 to 3 s each on one shared H100.", "rev-vdW-DF2 relaxation of a slab in our DFT code, 9 runs (164 to 174 atoms): 247 to 1,564 s each on 16 vCPUs (AMD EPYC, Intel Xeon).", "rev-vdW-DF2 single point on a slab in our DFT code, with a search for lower electronic states, 7 runs (164 to 174 atoms): 57 to 2,403 s each on 16 vCPUs (AMD EPYC, Intel Xeon).", "a search for a fragment's poses with the learned potential PET-MAD (122 atoms): 1,490 s on 16 vCPUs (Intel Xeon).", "a search for a fragment's poses among spectators with the learned potential PET-MAD (174 atoms): 1,519 s on 16 vCPUs (AMD EPYC).", "r²SCAN+rVV10 single point on a slab in our DFT code, with a search for lower electronic states, 4 runs (164 to 174 atoms): 338 to 567 s each on 16 vCPUs (AMD EPYC, Intel Xeon).", "optB88-vdW single point on a slab in our DFT code, with a search for lower electronic states, 4 runs (164 to 174 atoms): 95 to 425 s each on 16 vCPUs (AMD EPYC, Intel Xeon).", "RPBE single point on a slab in our DFT code, with a search for lower electronic states, 4 runs (164 to 174 atoms): 92 to 300 s each on 16 vCPUs (AMD EPYC, Intel Xeon).", "rev-vdW-DF2 force constants of an adsorbate by finite differences in our DFT code, 2 runs (174 atoms): 1,234 to 2,864 s each on 16 vCPUs (Intel Xeon).", "rev-vdW-DF2 relaxation with a molecule's height held in our DFT code, with the learned potential PET-MAD choosing the steps, 2 runs (174 atoms): 433 to 782 s each on 16 vCPUs (AMD EPYC, Intel Xeon)."]}